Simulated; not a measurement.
{"formula": "C14H15NO", "space_group": "P-1", "property": "relaxed structure and formation energy", "method": {"name": "r²SCAN+rVV10", "program": "dft", "known_error": "On molecular and organic crystals with hydrogen in our tests, none with a Hubbard U, it put 14 formation energies 0.1 eV per atom below their measured enthalpies, and made volumes 5% too small, on average. Its competing phases and elements may have used any of our builds. Put on one zero, their energies agreed within 0.13 meV per atom in nine of ten, but about one magnetic run in fifty ended in another state."}, "notes": ["The hull is built from a list of measured and predicted phases of these elements, in the same method. Most of those were relaxed by a learned potential and then loosely by DFT, which in a few left the potential's cell as it was.", "The formation energy leaves out zero-point energy, which matters with so much hydrogen, and in our tests those of compounds rich in N–H bonds lay 0.06 to 0.19 eV per atom below their measured enthalpies.", "The cohesive energy is relative to free atoms, and not to free molecules.", "An organic compound can lie far above the hull and still keep, since its bonds change only over high barriers.", "The groups are judged by their atoms' distances, and leave out bonds to metals.", "A label such as C1 counts that element's sites, in the structure's order.", "The formation energy is relative to graphite, H₂ molecules, O₂ molecules and N₂ molecules.", "Our list of phases has no other structure of this formula, so none was compared.", "In a crystal of molecules, the gap in r²SCAN+rVV10 was typically 35 to 45% narrower than by G₀W₀ in our tests."], "values": {"formation_energy_eV_per_atom": -0.113, "energy_above_hull_meV_per_atom": 143, "cohesive_energy_eV_per_atom": 4.97, "band_gap_eV": 3.52, "gap_is_direct": false, "least_direct_gap_eV": 3.58, "density_g_per_cm3": 1.33, "volume_Å3_per_atom": 8.57, "magnetic_order": "none", "covalent_groups_of_non_metals_per_formula_unit": {"C14H15NO": 1}, "dimensions_of_bonding": 0, "is_polar": false, "nearest_neighbours_Å": {"H–O": 1.01, "H–N": 1.02, "C–H": 1.08, "C–O": 1.36, "C–C": 1.39}, "neighbours": {"C1": "1 O at 1.36 Å and 2 C at 1.40 Å", "C2, C3, C6, C7, C8, C9, C11 and C12": "1 H at 1.08 to 1.09 Å and 2 C at 1.39 to 1.40 Å (C–C–C 119 to 122°)", "C4 and C14": "3 C at 1.39 to 1.50 Å", "C5": "2 H at 1.09 and 1.10 Å (107° apart), 1 N at 1.47 Å and 1 C at 1.50 Å (N–C–C 111°)", "C10": "3 H at 1.09 Å and 1 C at 1.50 Å", "C13": "2 C at 1.40 Å and 1 N at 1.42 Å", "H1, H2, H3, H4, H5, H6, H7, H9, H10, H11, H12, H13 and H15": "1 C at 1.08 to 1.10 Å", "H8": "1 O at 1.01 Å, facing 1 N at 1.68 Å (O–H···N 168°)", "H14": "1 N at 1.02 Å, facing 1 O at 1.99 Å (N–H···O 161°)", "O": "1 H at 1.01 Å and 1 C at 1.36 Å", "N": "1 H at 1.02 Å and 2 C at 1.42 and 1.47 Å (C–N–C 116°)"}, "lowest_mixture_of_other_formulas": [{"formula": "CH4", "space_group": "I-43m", "share_of_atoms": 0.403, "formation_energy_eV_per_atom": -0.258, "structure_is_from": "the Materials Project"}, {"formula": "C", "share_of_atoms": 0.371}, {"formula": "NH3·H2O", "space_group": "Pbca", "share_of_atoms": 0.226, "formation_energy_eV_per_atom": -0.675}], "energy_above_that_mixture_meV_per_atom": 143}, "structure": {"cell": {"a": 5.703, "b": 7.559, "c": 12.351, "alpha": 89.52, "beta": 86.86, "gamma": 88.01}, "sites": [["C", "2i", 0.0515, 0.2834, 0.091], ["C", "2i", 0.0742, 0.2747, 0.2031], ["C", "2i", 0.0875, 0.8161, 0.7315], ["C", "2i", 0.1317, 0.8024, 0.956], ["C", "2i", 0.1552, 0.8002, 0.0765], ["C", "2i", 0.2716, 0.9005, 0.7764], ["C", "2i", 0.2711, 0.7674, 0.2979], ["C", "2i", 0.2905, 0.8932, 0.8881], ["C", "2i", 0.2971, 0.3835, 0.6535], ["C", "2i", 0.3465, 0.282, 0.4592], ["C", "2i", 0.3484, 0.7738, 0.4027], ["C", "2i", 0.3724, 0.3938, 0.758], ["C", "2i", 0.4127, 0.6853, 0.2159], ["C", "2i", 0.4331, 0.2977, 0.5711], ["H", "2i", -0.0087, 0.7605, 0.1177], ["H", "2i", 0.0685, 0.8214, 0.6447], ["H", "2i", 0.102, 0.8276, 0.2809], ["H", "2i", 0.1283, 0.4444, 0.6356], ["H", "2i", 0.2199, 0.3391, 0.2375], ["H", "2i", 0.1887, 0.9341, 0.1043], ["H", "2i", 0.1981, 0.3742, 0.4476], ["H", "2i", 0.2656, 0.4769, 0.0655], ["H", "2i", 0.2354, 0.838, 0.4655], ["H", "2i", 0.2895, 0.1479, 0.4444], ["H", "2i", 0.2647, 0.4629, 0.8204], ["H", "2i", 0.397, 0.9728, 0.7257], ["H", "2i", 0.4321, 0.9608, 0.9238], ["H", "2i", 0.4905, 0.6868, 0.0557], ["H", "2i", 0.4834, 0.3104, 0.3969], ["O", "2i", 0.2074, 0.3716, 0.0258], ["N", "2i", 0.3455, 0.6762, 0.1075]], "relaxed_in": "r²SCAN+rVV10", "before_relaxation": {"source": "a measured one from the Crystallography Open Database", "space_group": "P-1", "cell": {"a": 5.761, "b": 7.891, "c": 12.734, "alpha": 89.4, "beta": 87.77, "gamma": 88.6}, "sites": [["C", "2i", 0.0496, 0.2845, 0.0936], ["C", "2i", 0.0728, 0.2792, 0.2016], ["C", "2i", 0.0838, 0.8087, 0.7353], ["C", "2i", 0.1295, 0.8009, 0.9527], ["C", "2i", 0.156, 0.8008, 0.07], ["C", "2i", 0.2615, 0.8933, 0.779], ["C", "2i", 0.279, 0.7736, 0.2864], ["C", "2i", 0.2828, 0.8882, 0.8865], ["C", "2i", 0.3052, 0.3797, 0.6634], ["C", "2i", 0.3418, 0.2803, 0.4756], ["C", "2i", 0.3593, 0.7803, 0.3879], ["C", "2i", 0.3825, 0.3889, 0.7648], ["C", "2i", 0.4089, 0.6902, 0.2083], ["C", "2i", 0.4321, 0.2934, 0.585], ["H", "2i", 0.0095, 0.7713, 0.1048], ["H", "2i", 0.0691, 0.8107, 0.6629], ["H", "2i", 0.1375, 0.8254, 0.271], ["H", "2i", 0.1648, 0.4327, 0.6474], ["H", "2i", 0.194, 0.3349, 0.2315], ["H", "2i", 0.1941, 0.9137, 0.092], ["H", "2i", 0.2196, 0.3635, 0.4665], ["H", "2i", 0.2437, 0.456, 0.0578], ["H", "2i", 0.2688, 0.8365, 0.4393], ["H", "2i", 0.2826, 0.1691, 0.466], ["H", "2i", 0.2943, 0.4485, 0.8154], ["H", "2i", 0.3663, 0.9534, 0.7365], ["H", "2i", 0.404, 0.9451, 0.9156], ["H", "2i", 0.462, 0.687, 0.0602], ["H", "2i", 0.4658, 0.3, 0.4247], ["O", "2i", 0.2045, 0.3695, 0.0288], ["N", "2i", 0.3384, 0.6799, 0.1024]]}}, "measured": ["Measured at an unlisted temperature: a = 5.761 Å, b = 7.891 Å, c = 12.734 Å, α = 89.40°, β = 87.77° and γ = 88.60° (Zeitschrift für Kristallographie - New Crystal Structures 225, 145, 2010; COD 8102618). The relaxed volume is 8.1% smaller. In the measured cell, the relaxed fractional coordinates put every atom but H within 0.21 Å of its measured place, and every H within 0.38 Å. A measured place of H is often rough, above all where it was found with X-rays, which hardly see H and put it too near the atom that it is bonded to."], "notes_on_the_results": {"notes": ["DFT reaches this structure both by itself and after a learned potential has taken the relaxation's first steps. No distortion of lower symmetry was looked for, except any that an order of spins or orbitals brings, so the crystal may be unstable against one.", "Its volume ends 8% smaller than in the measured structure from which it began. The calculation leaves out thermal and zero-point expansion.", "The strongest bonds, judged by their lengths, form separate C₁₄H₁₅ON groups, and the shortest contact between those is H–N at 1.68 Å. Between atoms other than H it is O–N at 2.68 Å.", "No moments survive from a start with parallel spins.", "The band gap is indirect, from the zone-boundary point k = (0, 0, 0.5) to the zone-boundary point k = (0.5, 0, 0). The least direct gap lies at the zone-boundary point k = (0.5, 0, 0). Here k is in the reciprocal axes of the conventional cell."]}, "run_times": {"relaxation_and_ground_state": ["The learned potential PET-MAD, first guess at the structure, which DFT may not use (62 atoms): 31 s on 4 vCPUs (Intel Xeon).", "r²SCAN+rVV10 single point, 2 runs (62 atoms, 16 k-points, spin-polarised): 19 to 31 s each on 16 vCPUs (Intel Xeon).", "r²SCAN+rVV10 relaxation, 4 runs (62 atoms): from 11 s (12 k-points, 11 steps) to 41 s (16 k-points, 15 steps) on 16 vCPUs, summing to 1.7 min.", "r²SCAN+rVV10 single point with band energies, 2 runs (62 atoms, 16 k-points): 15 s (bands at 29 k-points) and 41 s (bands at 103 k-points) on 16 vCPUs (Intel Xeon).", "Together these used 57 vCPU-minutes."]}}